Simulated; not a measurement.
{"material": "amorphous Si₆₁Ta₁₈Al₁₆Ti₅ oxide", "family": "silicate, aluminate and oxynitride glasses", "design": {"Al": 16, "Mg": 0, "Sr": 0, "La": 0, "Y": 0, "Sc": 0, "Ta": 18, "Ti": 5, "nitrogen": 0}, "nominal_atomic_percent": {"Si": 20.27, "Ta": 5.98, "Al": 5.32, "Ti": 1.66, "O": 66.78}, "method": "A learned potential (a NEP fitted to r²SCAN) cooled 16 melts of about 400 atoms from 3772 K at 7 K/ps in LAMMPS. Anions were kept from pairing in the melts, and any percentage of N in the name is of the anions. The densities and neighbours are the potential's, at 300 K, over the 16 that stayed amorphous. The mean coordination counts the anions around a cation, which lie within 2.4 Å of Al, 2.1 Å of Si, 2.6 Å of Ta and 2.55 Å of Ti. The neighbours are counted in the same way. The rest are means over small cells, which the potential quenched faster. r²SCAN in the DFT code relaxed the atoms without spin, in a cell whose volume the potential had set, and HSE06 was run on the result. A gap lies between a cell's highest filled and lowest empty levels at Γ, so tail and defect states count. The formation energy is from the elements' crystals and O₂ and N₂ molecules, with no correction. The quench is many orders of magnitude faster than any real melt's, and the glass has no hydrogen or pores, so a deposited film may be denser or lighter. This composition may crystallise or unmix when it is really melted.", "check_against_measurements": {"summary": "This method's density was compared with 56 measurements on bulk silicate, aluminate and oxynitride glasses, of which 23 were new after the potential's last refit. It was 4% low on average and 11% low at worst, in the only glass with Ta, and a change between two glasses was off by 3.7% (root mean square). Only one glass had Ti, and every one with nitrogen also had Mg, Sr, Sc, Y or La. The number density is the same quantity over the known mean mass, so it has the same errors. No deposited film was compared, and nor was any gap, formation energy or coordination number.", "properties": {"density": {"bar": "met", "least_change_taken_as_resolved": "8%"}, "number density": {"bar": "met", "least_change_taken_as_resolved": "8%"}}}, "density_g_per_cm3": {"mean": 3.136, "standard_error": 0.02}, "atoms_per_nm3": {"mean": 64.196, "standard_error": 0.384}, "mean_coordination": {"mean": 4.213, "standard_error": 0.008}, "formation_energy_ev_per_atom": {"mean": -2.955, "standard_error": 0.008}, "r2scan_gap_ev": {"mean": 3.432, "standard_error": 0.205}, "hse06_gap_ev": {"mean": 4.746, "standard_error": 0.204}, "each_glass_density_g_per_cm3": [3.179, 3.187, 3.213, 2.957, 3.064, 3.149, 3.144, 3.132, 3.241, 3.103, 3.215, 3.137, 3.197, 3.153, 3.128, 2.977], "neighbours": {"Al": {"O": {"number": 4.088, "distance_angstrom": 1.78}}, "Si": {"O": {"number": 4.0, "distance_angstrom": 1.626}}, "Ta": {"O": {"number": 4.984, "distance_angstrom": 1.948}}, "Ti": {"O": {"number": 4.434, "distance_angstrom": 1.886}}}, "small_cells": {"asked": 6, "relaxed": 6, "with_hse06": 6, "whose_relaxation_ended_early": 0, "with_crystalline_order": 0}, "run_times": ["a learned potential's quench at 7 K/ps in LAMMPS, 4 melts to a run, 4 runs (398 to 403 atoms): 3,275 to 3,586 s each on 4 vCPUs (AMD EPYC).", "a learned potential's quench of 6 small cells in LAMMPS (81 atoms): 210 s on 4 vCPUs (AMD EPYC).", "r²SCAN relaxation, 6 runs (78 to 81 atoms): 35 to 76 s each on 16 vCPUs (Intel Xeon).", "r²SCAN single point, 6 runs (78 to 81 atoms): 9 to 23 s each on 16 vCPUs (Intel Xeon).", "HSE06 single point, 6 runs (78 to 81 atoms): 20 to 34 s each on 16 vCPUs (Intel Xeon)."]}